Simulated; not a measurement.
{"formula": "ScTaPd6", "space_group": "P4/mmm", "property": "optical response and colour of a metal", "method": {"name": "r²SCAN", "program": "dft", "known_error": "In our tests on 21 metals, its reflectance near 633 nm missed the measured one by 4 percentage points in the median, but by 19 to 28 in copper, TiN and AuAl₂, and in an earlier test by 38 in VN."}, "notes": ["The spectrum is that of independent particles, without local fields or spin–orbit coupling. The free electrons' damping isn't calculated, but taken as 0.1 eV. The transitions between bands are smeared by 0.1 eV, and their lifetimes, which would smooth peaks and dips, are left out.", "A reflectance is a flat surface's at normal incidence, and the colour is that of its mirror reflection in daylight. They and ε are means over polarisations. The film is free-standing and has that mean ε, and the sunlight is AM1.5G. The sphere is far smaller than the wavelength, and a value for a range is a mean over photon energy.", "The lowest plasmon is taken as the first energy at which ε₁ rises through zero with an ε₂ under 2, or under 5 if that zero is sharp. The strongest peak of energy loss can lie far higher. Over 8 eV ε₁ often grazes zero, so the plasmon can be many eV wide, and another zero could have counted. Its energy hasn't been tested against measurement."], "values": {"unscreened_plasma_energy_of_free_electrons_eV": 2.31, "least_unscreened_plasma_energy_over_polarisations_eV": 2.1, "polarisation_of_plasmon_and_onset": "across c", "lowest_plasmon_eV": 9.34, "interband_onset_eV": null, "reflectance_percent": {"450 nm": 61, "550 nm": 64, "633 nm": 60, "650 nm": 59}, "permittivity_at_633_nm": {"ε1": 22, "ε2": 39}, "interband_ε2": {"0.5 eV": 13, "0.75 eV": 18, "1 eV": 15, "1.25 eV": 19, "1.5 eV": 29, "2 eV": 40, "3 eV": 23, "5 eV": 7.3}, "colour_CIELAB": {"L*": 84, "a*": -4, "b*": 1, "C*": 4}, "sunlight_absorbed_by_an_opaque_piece_percent": 42, "daylight_through_a_10_nm_film_percent": 8, "width_of_hyperbolic_range_eV": 0.0, "absorption_of_a_small_sphere_in_water_um2_per_um3": {"400 to 700 nm": 7.8, "700 to 1350 nm": 1.7}, "mean_interband_ε2_from_800_to_2500_nm": 19}, "structure": {"cell": {"a": 3.945, "c": 7.918}, "sites": [["Sc", "1a", 0, 0, 0], ["Ta", "1b", 0, 0, 0.5], ["Pd", "1c", 0.5, 0.5, 0], ["Pd", "1d", 0.5, 0.5, 0.5], ["Pd", "4i", 0, 0.5, 0.2579]], "relaxed_in": "r²SCAN", "starting_structure": "a calculated one from the Alexandria database"}, "ground_state": {"method": "r²SCAN", "program": "dft", "energy_above_hull_meV_per_atom": 10, "magnetic_order": "none"}, "notes_on_the_results": {"notes": ["The free electrons' plasma energy is 2.31 eV (2.4 across c and 2.1 along c). The plasmon is given for light polarised across c, where the crystal conducts best. That polarisation's ε₁ first rises through zero at 0.34 eV, but with an ε₂ of 23 that is too damped to count as a plasmon. The lowest zero that is sharp, or has little loss, is the plasmon at 9.34 eV.", "Up to 8 eV, the mean ε₂ of the transitions between bands has a local peak of 47 at 2.2 eV. For light polarised across c, the ε₂ of the transitions between bands is already over 1 at 0.3 eV, the lowest energy that is looked at, so no onset is given. A clear window, in which it stays under 1 just above the plasmon, is looked for only where the plasmon lies under 5 eV.", "The absorption of a small sphere of it in water has no strong, clear peak between 0.5 and 5 eV, but rises to 69 μm² per μm³ by 5 eV. The sphere's plasmon needs ε₁ near −3.5 and a small ε₂.", "From 2.33 eV to 2.52 eV, ε₁ is negative for one polarisation and positive for another. But to count as hyperbolic it has to be larger in size than ε₂ in both, and no such range is 0.05 eV wide. Within that stretch it comes nearest at 2.40 eV, where ε is −6.4 + 44i across c and 5.2 + 38i along c."]}, "run_times": {"this_property": ["r²SCAN single point with independent-particle optics (8 atoms, 486 k-points, 146 bands, k·p interpolation between the k-points): 1.9 min on 4 vCPUs (AMD EPYC)."]}}